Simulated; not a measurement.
{"formula": "Cs2LiCr(CN)6", "space_group": "Fm-3m", "property": "Bader charges", "method": {"name": "r²SCAN, with Bader's analysis of the density", "program": "our DFT code", "known_error": "In our tests on over 100 crystals, our DFT code's and VASP's mean charges of an element differed by 0.01 e in the median, and by about 0.3 e at most, in perchlorates, where our DFT code's match a calculation with all the electrons."}, "notes": ["A Bader charge is not an oxidation state: in a salt it's usually smaller, and in an alloy it also counts how the atoms share the space.", "Our own script averages the atoms' charges, and gives any maximum of the density on a bond between two like atoms of a non-metal or metalloid to those atoms.", "The remaining notes are on the crystal's structure and ground state.", "r²SCAN can choose the wrong magnetic order, or give one to a crystal that really has none."], "caution": "The crystal's structure or ground state is in some doubt; see the notes after the results.", "structure": {"cell": {"a": 10.765}, "sites": [["Cs", "8c", 0.25, 0.25, 0.25], ["Li", "4a", 0, 0, 0], ["Cr", "4b", 0.5, 0.5, 0.5], ["C", "24e", 0.3106, 0, 0], ["N", "24e", 0.2026, 0, 0]], "relaxed_in": "r²SCAN", "starting_structure": "a calculated one from the Materials Project"}, "values": {"mean_charges_e": {"Cs": 0.93, "Li": 0.92, "Cr": 1.65, "C": 0.7, "N": -1.44}, "mean_basin_volumes_Å3": {"Cs": 42.4, "Li": 3.1, "Cr": 8.1, "C": 12.6, "N": 22.4}}, "ground_state": {"method": "r²SCAN", "program": "our DFT code", "energy_above_hull_meV_per_atom": 163, "magnetic_order": "antiferromagnetic"}, "notes_on_the_results": {"notes": ["The remaining notes are on the crystal's structure and ground state.", "Without a U, the gap in r²SCAN of a compound with moments on an open d shell can be several times too narrow."]}, "run_times": {"this_property": ["Our DFT code, r²SCAN single point with Bader charges (32 atoms, 64 k-points, spin-polarised): 32 s on 16 vCPUs (AMD EPYC)."]}}